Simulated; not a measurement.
{"formula": "Cs4IBr3", "space_group": "Cmmm", "property": "orbital make-up of the electronic states", "method": {"name": "r²SCAN+rVV10, with Löwdin's projections of the states", "program": "our DFT code", "known_error": "In our tests on 61 crystals, our DFT code and VASP agreed within 0.05 eV on a centre and 1 point on a share nine times in ten, but another choice of orbitals often changes a share by 10 to 60% of itself, and typically moves a centre by 0.1 eV, or by 0.3 for an early metal's d and 0.7 for a metal's p."}, "notes": ["Our DFT code projects the states on free atoms' orbitals, made orthogonal by Löwdin's method, and our own script averages over energy, so counts and shares are approximate.", "A shell's centre is the mean energy of the middle 80% of its filled states, over all its element's atoms, and its marks are the means around their 10% and 90% points. Its count includes its share of the bonds, so a formally empty shell has one too.", "Energies are from the valence-band top, and states are counted down to −17 eV. A shell may have gaps between its marks, so its centre is a mean and needn't be a level. Weight in a distant band can pull a mark far out, and the centre too.", "The shares of the highest filled and the lowest empty state are means over any states that are degenerate with them. Those within 0.3 eV can differ, since a flatter band nearby can outweigh that state.", "The empty d shell of Cs isn't projected on, so the other atoms' shares take in part of that weight.", "These states are calculated without spin–orbit coupling, which would split Br 4p, Cs 5p and I 5p.", "The remaining notes are on the crystal's structure and ground state.", "The gap of a halide in r²SCAN+rVV10 is typically 25 to 35% too narrow, by our tests.", "With spin–orbit coupling a gap in r²SCAN+rVV10 is usually too narrow, so it needn't be nearer the real one than the gap without."], "caution": "Some of these results are doubtful; see the notes after them.", "structure": {"cell": {"a": 10.378, "b": 14.681, "c": 5.19}, "sites": [["Cs", "4g", 0.2378, 0, 0], ["Cs", "4j", 0, 0.2441, 0.5], ["I", "2c", 0.5, 0, 0.5], ["Br", "2d", 0, 0, 0.5], ["Br", "4e", 0.25, 0.25, 0]], "relaxed_in": "r²SCAN+rVV10", "starting_structure": "a calculated one from the Alexandria database"}, "values": {"filled_shells": {"Cs 5p": {"electrons_per_atom": 6.0, "centre_eV": -6.63, "lower_mark_eV": -6.8, "upper_mark_eV": -6.5}, "I 5p": {"electrons_per_atom": 5.8, "centre_eV": -0.2, "lower_mark_eV": -0.6, "upper_mark_eV": -0.1}, "Br 4p": {"electrons_per_atom": 5.8, "centre_eV": -0.62, "lower_mark_eV": -0.9, "upper_mark_eV": -0.4}}, "shares_within_0.3_eV_of_the_valence_band_top_percent": {"I 5p": 84, "Br 4p": 12, "the rest": 4}, "shares_within_0.3_eV_of_the_conduction_band_bottom_percent": {"Br 4p": 1, "I 5p": 1, "the rest": 98}, "shares_of_the_highest_filled_state_percent": {"I 5p": 90, "Br 4p": 7, "the rest": 2}, "shares_of_the_lowest_empty_state_percent": {"the rest": 100}}, "ground_state": {"method": "r²SCAN+rVV10", "program": "our DFT code", "energy_above_hull_meV_per_atom": 48, "magnetic_order": "none"}, "notes_on_the_results": {"notes": ["The highest energy at which Cs 5p holds most of the states is −6.52 eV, and the next band begins 5.45 eV above that.", "The rest of the states lies in shells that aren't named, such as most elements' outer s, or in no orbital, as between the atoms. At the conduction-band bottom it is so large that the named shells are a poor description. Most metals' empty p shells aren't projected on, so their neighbours' counts and shares take in part of that weight."]}, "run_times": {"this_property": ["Our DFT code, r²SCAN+rVV10 single point with density of states (8 atoms, 45 k-points, 539-point k-mesh for the density of states): 13 s on 16 vCPUs (AMD EPYC)."]}}